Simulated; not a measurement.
{"formula": "BiCu3Se4", "space_group": "Pmn2_1", "property": "lattice thermal conductivity", "of": {"temperature_K": 300}, "method": {"name": "the phonons' Boltzmann equation with three-phonon, four-phonon and isotope scattering but none by electrons, and wave-like tunnelling between branches, on forces from r²SCAN", "program": "The DFT code, phono3py 4.13 and FourPhonon 1.3, with our own scripts for the force constants", "known_error": "In our test on six metals, against the lattice's part in published calculations that have the electrons' scattering, three came within 15% and three were about 2 to 4 times too high, and four carbides and nitrides that we checked for their high values were 4 to 9 times too high."}, "notes": ["The crystal is taken as perfectly ordered, and any mixing of its elements on one kind of site, as in a solid solution, would usually lower the conductivity, and greatly if their masses differ widely.", "The conductivity is a mean over directions, for the perfect lattice as it is at 0 K, whether or not that survives to this temperature.", "The force constants were fitted to the forces in 86 randomly displaced supercells, without the long-range forces of Born charges, which need a gap.", "In r²SCAN the crystal has no gap, or one of under 0.1 eV. Heat that electrons carry, which is most of a good metal's, is left out, and so is their scattering of phonons. In our test, InAs, InSb and black phosphorus, whose calculated gaps are under 0.1 eV, came within 13% of their measured conductivities. Cu, TiC and θ-TaN came within 15% of the lattice's part in published calculations that have that scattering, but W was 4 times as high. Al was about 2 to 3.5 times as high as published even without it. TiN, HfN, TaC and NbC, which were checked for their high values, were 4 to 9 times as high as published lattice parts.", "The strongest bonds set the cubic forces' share, which says little of a loosely held atom.", "The carriers' medians are weighted by the heat that each mode carries, and that of the free path needn't be the product of the other two. These medians follow whichever modes still carry the heat, so more scattering can raise them.", "Branches are counted from the lowest at each wavevector.", "The phonons' mesh has 441 wavevectors, and a listed mode's share of the heat is that of all its equivalent wavevectors together. The modes nearest Γ also stand for the longer waves that the mesh misses, so their shares, and those of the lowest frequencies, depend on the mesh.", "Tunnelling between branches is in the conductivity, and is left out of the shares of the heat and of the medians.", "An element's sites are numbered in the order in which the structure lists them.", "The heat capacity and the diffusivity too are the vibrations' alone.", "The supercells' electrons are smeared by 0.2 eV, which weakens any anomaly that comes from the Fermi surface.", "Wavevectors q are in the reciprocal axes of the conventional cell.", "The vibrations are calculated without spin–orbit coupling, which can shift them with such heavy atoms."], "values": {"conductivity_W_per_m_K": 1.3, "conductivity_by_axis_W_per_m_K": {"a": 1.4, "b": 1.1, "c": 1.4}, "isotopically_pure_conductivity_W_per_m_K": 1.3, "conductivity_in_100_nm_grains_W_per_m_K": 1.0, "conductivity_by_axis_within_one_100_nm_grain_W_per_m_K": {"a": 1.1, "b": 0.8, "c": 1.1}, "frequency_below_which_heat_is_carried_in_100_nm_grains_cm-1": {"50%": 41, "90%": 103}, "percent_of_heat_by_the_lowest_three_branches_in_100_nm_grains": 40, "lattice_thermal_diffusivity_mm2_per_s": 0.74, "isochoric_heat_capacity_MJ_per_m3_K": 1.71, "heat_carriers": {"median_free_path_nm": 12, "median_speed_km_per_s": 1.4, "median_lifetime_ps": 12, "percent_of_heat_capacity_that_carries_half_the_heat": 1.3}, "frequency_below_which_heat_is_carried_cm-1": {"50%": 30, "90%": 99}, "percent_of_heat_by_frequency_cm-1": {"0 to 20": 22, "20 to 40": 37, "40 to 60": 11, "60 to 80": 10, "80 to 100": 10, "100 to 120": 6, "over 120": 4}, "percent_of_heat_by_branch": {"1": 15, "2": 19, "3": 16, "4": 7, "5": 3, "6": 2, "7 to 48": 37}, "modes_that_carry_the_most_heat": [{"branch": 3, "at": "q = (1/7, 0, 0)", "equivalent_wavevectors": 2, "frequency_cm-1": 22, "speed_km_per_s": 3.4, "lifetime_ps": 45, "percent_of_heat": 4.2}, {"branch": 3, "at": "q = (0, 1/7, 0)", "equivalent_wavevectors": 2, "frequency_cm-1": 24, "speed_km_per_s": 3.3, "lifetime_ps": 39, "percent_of_heat": 4.0}, {"branch": 3, "at": "q = (0, 0, 1/9)", "equivalent_wavevectors": 2, "frequency_cm-1": 22, "speed_km_per_s": 3.8, "lifetime_ps": 33, "percent_of_heat": 3.4}, {"branch": 4, "at": "q = (0, 1/7, 1/9)", "equivalent_wavevectors": 4, "frequency_cm-1": 30, "speed_km_per_s": 3.0, "lifetime_ps": 22, "percent_of_heat": 2.9}, {"branch": 3, "at": "q = (1/7, 0, 1/9)", "equivalent_wavevectors": 4, "frequency_cm-1": 28, "speed_km_per_s": 3.2, "lifetime_ps": 20, "percent_of_heat": 2.7}, {"branch": 1, "at": "q = (1/7, 1/7, 1/9)", "equivalent_wavevectors": 8, "frequency_cm-1": 16, "speed_km_per_s": 1.4, "lifetime_ps": 40, "percent_of_heat": 2.0}, {"branch": 2, "at": "q = (1/7, 1/7, 1/9)", "equivalent_wavevectors": 8, "frequency_cm-1": 17, "speed_km_per_s": 1.6, "lifetime_ps": 31, "percent_of_heat": 2.0}, {"branch": 2, "at": "q = (0, 1/7, 1/9)", "equivalent_wavevectors": 4, "frequency_cm-1": 15, "speed_km_per_s": 1.6, "lifetime_ps": 47, "percent_of_heat": 1.9}], "heat_capacity_weighted_anharmonic_linewidth_percent_of_frequency": 3.2, "cubic_forces_at_classical_thermal_displacements_percent_of_harmonic": 27, "four_phonon_percent_of_heat_carrying_phonons_scattering": 14, "tunnelling_percent_of_conductivity": 10}, "structure": {"cell": {"a": 8.025, "b": 6.895, "c": 6.744}, "sites": [["Bi", "2a", 0, 0.1674, 0], ["Cu", "2a", 0, 0.8248, 0.4987], ["Cu", "4b", 0.2493, 0.3325, 0.4941], ["Se", "2a", 0, 0.1591, 0.4188], ["Se", "2a", 0, 0.7942, 0.8508], ["Se", "4b", 0.2225, 0.6481, 0.3466]], "relaxed_in": "r²SCAN", "starting_structure": "a guess, made by putting other elements into another crystal's structure, and relaxing or resizing it with learned potentials"}, "ground_state": {"method": "r²SCAN", "program": "dft", "energy_above_hull_meV_per_atom": 47, "magnetic_order": "none"}, "notes_on_the_results": {"notes": ["The conductivity would be 16% higher without four-phonon scattering, and 1% lower in the relaxation-time approximation.", "Our own correction for the longest sound waves, which phono3py's mesh samples poorly, gives 12% of the conductivity.", "The grains' walls are taken to scatter every phonon. The conductivity in grains includes 0.13 W/(m K) of tunnelling, which was calculated again with the walls' scattering added to the modes' widths. The values by axis within one grain include tunnelling.", "Tunnelling isn't calculated again for the mean values without four-phonon scattering and with one isotope of each element, but is held at 0.13 W/(m K).", "By the fitted force constants, the lowest optical mode at Γ is 27 cm⁻¹, moving the atoms mostly along a, with 58% of its kinetic energy on Bi and 37% on Se (35% on Se3); and the lowest mode of the waves that double the cell, at q = (0, 0, 1/2), is 22 cm⁻¹, moving the atoms mostly along a, with 46% of its kinetic energy on Se (25% on Se3 and 11% on Se1), 34% on Bi and 21% on Cu (17% on Cu2). Under 40 cm⁻¹ the fit can be off by tens of cm⁻¹, and can hide a weak instability. A mode can be low because its atoms are heavy, so these shares needn't show which atom is held most loosely.", "A separate calculation of its harmonic spectrum, by frozen waves, found no imaginary mode at its own wavevectors.", "The remaining notes are on the crystal's structure and ground state.", "Another structure of this formula, one built by analogy with a form of Cu₃SbSe₄, in space group I-42m, lies 9 meV per atom below the crystal."]}, "run_times": {"this_property": ["Drawing of randomly displaced supercells: 1 s on 4 vCPUs (AMD EPYC).", "r²SCAN single point, 90 runs: from 31 s (48 atoms, 24 k-points) to 4.7 min (80 atoms, 36 k-points) on 16 vCPUs, summing to 2.3 h.", "phono3py and FourPhonon, phonon Boltzmann transport with three-phonon scattering and randomly sampled four-phonon processes, after a fit of force constants to given forces (16 atoms, 441 three-phonon q-points): 2.8 min on 16 vCPUs (AMD EPYC).", "Together these used 38 vCPU-hours."]}}